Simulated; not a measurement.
{"formula": "Zr4FePd", "space_group": "P4/mcc", "property": "electric field gradients and quadrupole couplings", "method": {"name": "r²SCAN", "program": "our DFT code", "known_error": "In our tests on 74 crystals, none a known magnet or with a U, 83 quadrupole couplings lay typically 10% from the measured ones, but small ones can be far off, and in four salts with nearly degenerate d orbitals Fe's Mössbauer splittings were mostly 1.6 to 3 times too large."}, "notes": ["The gradients are for atoms at rest. Vzz is the tensor's principal value of largest size. A coupling is the size of eQVzz/h, for the isotope's tabulated quadrupole moment Q (Stone, IAEA, INDC(NDS)-0833, 2021).", "The gradient at Pd is what is left of large parts that cancel. In our repeats of gradients over 0.3 × 10²¹ V/m² that passed our other checks, our DFT code's and VASP's sizes differed by over a quarter at 3 of 36 sites of Pd and 12 of 55 of Pt.", "The remaining notes are on the crystal's structure and ground state.", "r²SCAN puts the magnetic metals Cr, Fe and Co too low in energy beside many of their compounds, so one that has been made can seem unstable, most of all where that element is among its competing phases.", "r²SCAN can give a metal moments that are too large, or that the real one lacks, and can choose the wrong order."], "caution": "Some of these results are doubtful; see the notes after them.", "structure": {"cell": {"a": 6.594, "c": 5.398}, "sites": [["Zr", "8m", 0.1544, 0.3285, 0], ["Fe", "2a", 0, 0, 0.25], ["Pd", "2c", 0.5, 0.5, 0.25]], "relaxed_in": "r²SCAN", "starting_structure": "a calculated one from the Alexandria database"}, "values": {"sites": {"Zr": {"Vzz_1e21_V_per_m2": -7.55, "asymmetry": 0.95, "isotope": "91Zr", "quadrupole_coupling_size_MHz": 32.1, "highest_NQR_line_MHz": 8.56}, "Fe": {"Vzz_1e21_V_per_m2": -2.59, "asymmetry": 0.93}, "Pd": {"Vzz_1e21_V_per_m2": -7.48, "asymmetry": 0.43, "Vzz_axis": "along c (towards a neighbouring Pd)", "isotope": "105Pd", "quadrupole_coupling_size_MHz": 119, "highest_NQR_line_MHz": 34.6}}}, "ground_state": {"method": "r²SCAN", "program": "our DFT code", "energy_above_hull_meV_per_atom": 59, "magnetic_order": "antiferromagnetic"}, "notes_on_the_results": {"notes": ["By Löwdin's projections, Pd's d orbitals hold 9.23 electrons, and dxy + dx²−y² − (dxz + dyz)/2 − dz² is +0.03, with z along the axis of Vzz. These counts move charge from anions to cations, so they compare only between sites with like neighbours, and to about 0.03 electron. A positive imbalance makes Vzz more positive, but uneven p orbitals, which aren't counted, often outweigh it.", "At Zr and Fe, a coarser mesh of k-points may change the gradient by up to a quarter, or by 0.04 × 10²¹ V/m² where it is small.", "The gradients are those of the magnetic state, whose order, uneven filling of the orbitals or slight distortion can give a site a gradient or an asymmetry that the structure's symmetry forbids. Where it makes a site's atoms differ, the largest is given. Vzz runs from −7.55 to −7.19 at Zr. An NQR line leaves out the hyperfine field of that order, which would split it.", "Where the asymmetry is near 1, Vzz's sign and axis say little.", "The remaining notes are on the crystal's structure and ground state.", "In its magnetic order, a distortion strains the crystal by up to 1.5% and shifts atoms by up to 0.01 Å, which is averaged out in the structure that is given."]}, "run_times": {"this_property": ["Our DFT code, r²SCAN single point with electric field gradients, 2 runs (24 atoms, spin-polarised): 3.3 min (210 k-points) and 3.9 min (400 k-points) on 16 vCPUs (AMD EPYC).", "Our DFT code, r²SCAN single point (24 atoms, 210 k-points, spin-polarised): 3.0 min on 16 vCPUs (AMD EPYC).", "Together these used 2.7 vCPU-hours."]}}